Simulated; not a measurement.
{"series": "A free film of a compound in the phase polar orthorhombic (Pca2₁) with (011) faces, 8 layers of cations thick, with its lattice free, with 1 × (OH⁻ added on the polarisation's positive face and H⁺ added on its negative one) in the cell", "what_changes": "the compound", "about": "These values are gathered from the members' own records, and the series may have further members that aren't given here. A pair of members is compared in the methods that have both. The methods disagree on it if two put it in opposite orders, each by more than any stated margin, and it's otherwise too close to tell if one is within that margin. Signs are counted likewise. A percentage is null where the mean size is within the margin. Agreement between methods doesn't show that they're right.", "quantities": [{"quantity": "the mean surface energy of its two faces, against free H2O at 0 K, in J/m²", "methods_and_checks": ["Single points, in VASP unless another code is named, on r²SCAN+rVV10 structures that the learned potential PET-MAD searched, at 0 K with static nuclei. One-shot HSE06 is HSE06's energy and levels on r²SCAN+rVV10's orbitals, without self-consistency. It hasn't been checked against measurements. A search with twice the effort, from another seed, found a lower form, by over 0.02 J/m², in 3 of 34 films with an ending or moved ions that keep their phase. The largest gain was 0.09 J/m², or 8% of their mean surface energy. The records give the forms so found, but a film with no such start may have missed as much."], "members": [{"member": "HfO2", "r²SCAN+rVV10": 1.428, "r²SCAN": 1.208, "PBEsol": 1.104, "LDA": 1.237, "one-shot HSE06": 1.101, "HSE06": 1.097}, {"member": "ZrO2", "r²SCAN+rVV10": 1.297, "r²SCAN": 1.096, "PBEsol": 0.999, "LDA": 1.134, "one-shot HSE06": 1.01, "HSE06": 1.008}, {"member": "Hf0.5Zr0.5O2", "r²SCAN+rVV10": 1.356, "r²SCAN": 1.145, "PBEsol": 1.046, "LDA": 1.18, "one-shot HSE06": 1.051, "HSE06": 1.048}], "agreement": {"margin": 0.02, "all methods": {"on_each_member's_sign": {"agree": 3, "disagree": 0}, "on_each_pair's_order": {"agree": 3, "disagree": 0}}, "r²SCAN against r²SCAN+rVV10": {"on_each_member's_sign": {"agree": 3, "disagree": 0}, "on_each_pair's_order": {"agree": 3, "disagree": 0}, "mean_difference": -0.211, "mean_absolute_difference_as_percent_of_the_mean_size": 15.5, "mean_absolute_difference_in_changes_between_members_as_percent_of_their_mean_size": 14.5}, "PBEsol against r²SCAN+rVV10": {"on_each_member's_sign": {"agree": 3, "disagree": 0}, "on_each_pair's_order": {"agree": 3, "disagree": 0}, "mean_difference": -0.311, "mean_absolute_difference_as_percent_of_the_mean_size": 22.8, "mean_absolute_difference_in_changes_between_members_as_percent_of_their_mean_size": 19.8}, "LDA against r²SCAN+rVV10": {"on_each_member's_sign": {"agree": 3, "disagree": 0}, "on_each_pair's_order": {"agree": 3, "disagree": 0}, "mean_difference": -0.177, "mean_absolute_difference_as_percent_of_the_mean_size": 13.0, "mean_absolute_difference_in_changes_between_members_as_percent_of_their_mean_size": 21.4}, "one-shot HSE06 against r²SCAN+rVV10": {"on_each_member's_sign": {"agree": 3, "disagree": 0}, "on_each_pair's_order": {"agree": 3, "disagree": 0}, "mean_difference": -0.306, "mean_absolute_difference_as_percent_of_the_mean_size": 22.5, "mean_absolute_difference_in_changes_between_members_as_percent_of_their_mean_size": 30.5}, "HSE06 against r²SCAN+rVV10": {"on_each_member's_sign": {"agree": 3, "disagree": 0}, "on_each_pair's_order": {"agree": 3, "disagree": 0}, "mean_difference": -0.309, "mean_absolute_difference_as_percent_of_the_mean_size": 22.7, "mean_absolute_difference_in_changes_between_members_as_percent_of_their_mean_size": 32.1}}}, {"quantity": "the film's energy over the compound's usual crystal, against free H2O at 0 K, in meV per cation", "methods_and_checks": ["Single points, in VASP unless another code is named, on r²SCAN+rVV10 structures that the learned potential PET-MAD searched, at 0 K with static nuclei. One-shot HSE06 is HSE06's energy and levels on r²SCAN+rVV10's orbitals, without self-consistency. It hasn't been checked against measurements. A search with twice the effort, from another seed, found a lower form, by over 0.02 J/m², in 3 of 34 films with an ending or moved ions that keep their phase. The largest gain was 0.09 J/m², or 8% of their mean surface energy. The records give the forms so found, but a film with no such start may have missed as much."], "members": [{"member": "HfO2", "r²SCAN+rVV10": 458.5, "r²SCAN": 411.7, "PBEsol": 380.0, "LDA": 406.9, "one-shot HSE06": 390.9, "HSE06": 390.2}, {"member": "ZrO2", "r²SCAN+rVV10": 417.6, "r²SCAN": 373.5, "PBEsol": 347.3, "LDA": 375.0, "one-shot HSE06": 360.4, "HSE06": 360.1}, {"member": "Hf0.5Zr0.5O2", "r²SCAN+rVV10": 435.3, "r²SCAN": 389.6, "PBEsol": 361.2, "LDA": 388.5, "one-shot HSE06": 373.3, "HSE06": 373.0}], "agreement": {"margin": 3.0, "all methods": {"on_each_member's_sign": {"agree": 3, "disagree": 0}, "on_each_pair's_order": {"agree": 3, "disagree": 0}}, "r²SCAN against r²SCAN+rVV10": {"on_each_member's_sign": {"agree": 3, "disagree": 0}, "on_each_pair's_order": {"agree": 3, "disagree": 0}, "mean_difference": -45.5, "mean_absolute_difference_as_percent_of_the_mean_size": 10.4, "mean_absolute_difference_in_changes_between_members_as_percent_of_their_mean_size": 6.6}, "PBEsol against r²SCAN+rVV10": {"on_each_member's_sign": {"agree": 3, "disagree": 0}, "on_each_pair's_order": {"agree": 3, "disagree": 0}, "mean_difference": -74.3, "mean_absolute_difference_as_percent_of_the_mean_size": 17.0, "mean_absolute_difference_in_changes_between_members_as_percent_of_their_mean_size": 20.0}, "LDA against r²SCAN+rVV10": {"on_each_member's_sign": {"agree": 3, "disagree": 0}, "on_each_pair's_order": {"agree": 3, "disagree": 0}, "mean_difference": -47.0, "mean_absolute_difference_as_percent_of_the_mean_size": 10.8, "mean_absolute_difference_in_changes_between_members_as_percent_of_their_mean_size": 22.0}, "one-shot HSE06 against r²SCAN+rVV10": {"on_each_member's_sign": {"agree": 3, "disagree": 0}, "on_each_pair's_order": {"agree": 3, "disagree": 0}, "mean_difference": -62.3, "mean_absolute_difference_as_percent_of_the_mean_size": 14.2, "mean_absolute_difference_in_changes_between_members_as_percent_of_their_mean_size": 25.4}, "HSE06 against r²SCAN+rVV10": {"on_each_member's_sign": {"agree": 3, "disagree": 0}, "on_each_pair's_order": {"agree": 3, "disagree": 0}, "mean_difference": -62.7, "mean_absolute_difference_as_percent_of_the_mean_size": 14.3, "mean_absolute_difference_in_changes_between_members_as_percent_of_their_mean_size": 26.4}}}, {"quantity": "the film's gap, in eV", "methods_and_checks": ["Single points, in VASP unless another code is named, on r²SCAN+rVV10 structures that the learned potential PET-MAD searched, at 0 K with static nuclei. One-shot HSE06 is HSE06's energy and levels on r²SCAN+rVV10's orbitals, without self-consistency. The crystals' ionisation energies in HSE06, one-shot or self-consistent, against 9 from photoemission on oxides and GaN: 7% off on average (our mark is 10%), and 3 are too large in size; the changes between them are 71% off (mark 50%), and 24 of 27 go the right way. This missed our marks. A search with twice the effort, from another seed, found a lower form, by over 0.02 J/m², in 3 of 34 films with an ending or moved ions that keep their phase. The largest gain was 0.09 J/m², or 8% of their mean surface energy. The records give the forms so found, but a film with no such start may have missed as much. With hydrogen on the faces, the levels depend on which of several nearly tied arrangements is lowest. In 33 of our first 94 watered films with several forms, those within 0.1 eV of each other differed by over 0.5 eV in the vacuum's step, and by up to 1.9 eV, or 30% of an ionisation energy. One-shot gaps are wider than self-consistent ones by 10% in TiO2, 32% in CeO2, and within 5% of them in our other compounds that had both."], "members": [{"member": "HfO2", "r²SCAN+rVV10": 4.44, "one-shot HSE06": 5.64, "HSE06": 5.37}, {"member": "ZrO2", "r²SCAN+rVV10": 4.14, "one-shot HSE06": 5.34, "HSE06": 5.16}, {"member": "Hf0.5Zr0.5O2", "r²SCAN+rVV10": 4.25, "one-shot HSE06": 5.45, "HSE06": 5.26}], "agreement": {"margin": 0.05, "all methods": {"on_each_member's_sign": {"agree": 3, "disagree": 0}, "on_each_pair's_order": {"agree": 3, "disagree": 0}}, "one-shot HSE06 against r²SCAN+rVV10": {"on_each_member's_sign": {"agree": 3, "disagree": 0}, "on_each_pair's_order": {"agree": 3, "disagree": 0}, "mean_difference": 1.2, "mean_absolute_difference_as_percent_of_the_mean_size": 28.1, "mean_absolute_difference_in_changes_between_members_as_percent_of_their_mean_size": 0.0}, "HSE06 against r²SCAN+rVV10": {"on_each_member's_sign": {"agree": 3, "disagree": 0}, "on_each_pair's_order": {"agree": 3, "disagree": 0}, "mean_difference": 0.987, "mean_absolute_difference_as_percent_of_the_mean_size": 23.1, "mean_absolute_difference_in_changes_between_members_as_percent_of_their_mean_size": 30.0}}}, {"quantity": "the crystal's ionisation energy through the film's faces, as their mean, in eV", "methods_and_checks": ["Single points, in VASP unless another code is named, on r²SCAN+rVV10 structures that the learned potential PET-MAD searched, at 0 K with static nuclei. One-shot HSE06 is HSE06's energy and levels on r²SCAN+rVV10's orbitals, without self-consistency. The crystals' ionisation energies in HSE06, one-shot or self-consistent, against 9 from photoemission on oxides and GaN: 7% off on average (our mark is 10%), and 3 are too large in size; the changes between them are 71% off (mark 50%), and 24 of 27 go the right way. This missed our marks. A search with twice the effort, from another seed, found a lower form, by over 0.02 J/m², in 3 of 34 films with an ending or moved ions that keep their phase. The largest gain was 0.09 J/m², or 8% of their mean surface energy. The records give the forms so found, but a film with no such start may have missed as much. With hydrogen on the faces, the levels depend on which of several nearly tied arrangements is lowest. In 33 of our first 94 watered films with several forms, those within 0.1 eV of each other differed by over 0.5 eV in the vacuum's step, and by up to 1.9 eV, or 30% of an ionisation energy. One-shot gaps are wider than self-consistent ones by 10% in TiO2, 32% in CeO2, and within 5% of them in our other compounds that had both."], "members": [{"member": "HfO2", "r²SCAN+rVV10": 6.87, "one-shot HSE06": 7.63, "HSE06": 7.62}, {"member": "ZrO2", "r²SCAN+rVV10": 6.72, "one-shot HSE06": 7.47, "HSE06": 7.47}, {"member": "Hf0.5Zr0.5O2", "r²SCAN+rVV10": 6.81, "one-shot HSE06": 7.56, "HSE06": 7.55}], "agreement": {"margin": 0.05, "all methods": {"on_each_member's_sign": {"agree": 3, "disagree": 0}, "on_each_pair's_order": {"agree": 3, "disagree": 0}}, "one-shot HSE06 against r²SCAN+rVV10": {"on_each_member's_sign": {"agree": 3, "disagree": 0}, "on_each_pair's_order": {"agree": 3, "disagree": 0}, "mean_difference": 0.753, "mean_absolute_difference_as_percent_of_the_mean_size": 11.1, "mean_absolute_difference_in_changes_between_members_as_percent_of_their_mean_size": 6.7}, "HSE06 against r²SCAN+rVV10": {"on_each_member's_sign": {"agree": 3, "disagree": 0}, "on_each_pair's_order": {"agree": 3, "disagree": 0}, "mean_difference": 0.747, "mean_absolute_difference_as_percent_of_the_mean_size": 11.0, "mean_absolute_difference_in_changes_between_members_as_percent_of_their_mean_size": 6.7}}}, {"quantity": "the mean strain of the free lattice, in per cent", "methods_and_checks": ["Single points, in VASP unless another code is named, on r²SCAN+rVV10 structures that the learned potential PET-MAD searched, at 0 K with static nuclei. One-shot HSE06 is HSE06's energy and levels on r²SCAN+rVV10's orbitals, without self-consistency. It hasn't been checked against measurements. A search with twice the effort, from another seed, found a lower form, by over 0.02 J/m², in 3 of 34 films with an ending or moved ions that keep their phase. The largest gain was 0.09 J/m², or 8% of their mean surface energy. The records give the forms so found, but a film with no such start may have missed as much."], "members": [{"member": "HfO2", "r²SCAN+rVV10": -0.8}, {"member": "ZrO2", "r²SCAN+rVV10": -0.85}, {"member": "Hf0.5Zr0.5O2", "r²SCAN+rVV10": -0.77}]}, {"quantity": "the vacuum's level beside the polarisation's negative face, over that beside its positive one, in eV", "methods_and_checks": ["Single points, in VASP unless another code is named, on r²SCAN+rVV10 structures that the learned potential PET-MAD searched, at 0 K with static nuclei. One-shot HSE06 is HSE06's energy and levels on r²SCAN+rVV10's orbitals, without self-consistency. It hasn't been checked against measurements. A search with twice the effort, from another seed, found a lower form, by over 0.02 J/m², in 3 of 34 films with an ending or moved ions that keep their phase. The largest gain was 0.09 J/m², or 8% of their mean surface energy. The records give the forms so found, but a film with no such start may have missed as much. With hydrogen on the faces, the levels depend on which of several nearly tied arrangements is lowest. In 33 of our first 94 watered films with several forms, those within 0.1 eV of each other differed by over 0.5 eV in the vacuum's step, and by up to 1.9 eV, or 30% of an ionisation energy."], "members": [{"member": "HfO2", "r²SCAN+rVV10": -1.02, "r²SCAN": -1.03, "PBEsol": -0.9, "LDA": -0.84}, {"member": "ZrO2", "r²SCAN+rVV10": -0.85, "r²SCAN": -0.86, "PBEsol": -0.73, "LDA": -0.69}, {"member": "Hf0.5Zr0.5O2", "r²SCAN+rVV10": -1.0, "r²SCAN": -1.01, "PBEsol": -0.88, "LDA": -0.83}], "agreement": {"margin": 0.05, "all methods": {"on_each_member's_sign": {"agree": 3, "disagree": 0}, "on_each_pair's_order": {"agree": 2, "disagree": 0, "too_close_to_tell": 1}}, "r²SCAN against r²SCAN+rVV10": {"on_each_member's_sign": {"agree": 3, "disagree": 0}, "on_each_pair's_order": {"agree": 2, "disagree": 0, "too_close_to_tell": 1}, "mean_difference": -0.01, "mean_absolute_difference_as_percent_of_the_mean_size": 1.0, "mean_absolute_difference_in_changes_between_members_as_percent_of_their_mean_size": 0.0}, "PBEsol against r²SCAN+rVV10": {"on_each_member's_sign": {"agree": 3, "disagree": 0}, "on_each_pair's_order": {"agree": 2, "disagree": 0, "too_close_to_tell": 1}, "mean_difference": 0.12, "mean_absolute_difference_as_percent_of_the_mean_size": 12.5, "mean_absolute_difference_in_changes_between_members_as_percent_of_their_mean_size": 0.0}, "LDA against r²SCAN+rVV10": {"on_each_member's_sign": {"agree": 3, "disagree": 0}, "on_each_pair's_order": {"agree": 2, "disagree": 0, "too_close_to_tell": 1}, "mean_difference": 0.17, "mean_absolute_difference_as_percent_of_the_mean_size": 17.8, "mean_absolute_difference_in_changes_between_members_as_percent_of_their_mean_size": 11.8}}}, {"quantity": "the polar shift in the film's middle, as a percentage of the crystal's", "methods_and_checks": ["Single points, in VASP unless another code is named, on r²SCAN+rVV10 structures that the learned potential PET-MAD searched, at 0 K with static nuclei. One-shot HSE06 is HSE06's energy and levels on r²SCAN+rVV10's orbitals, without self-consistency. It hasn't been checked against measurements. A search with twice the effort, from another seed, found a lower form, by over 0.02 J/m², in 3 of 34 films with an ending or moved ions that keep their phase. The largest gain was 0.09 J/m², or 8% of their mean surface energy. The records give the forms so found, but a film with no such start may have missed as much. With hydrogen on the faces, the levels depend on which of several nearly tied arrangements is lowest. In 33 of our first 94 watered films with several forms, those within 0.1 eV of each other differed by over 0.5 eV in the vacuum's step, and by up to 1.9 eV, or 30% of an ionisation energy."], "members": [{"member": "HfO2", "r²SCAN+rVV10": 111.0}, {"member": "ZrO2", "r²SCAN+rVV10": 113.0}, {"member": "Hf0.5Zr0.5O2", "r²SCAN+rVV10": 110.0}]}]}